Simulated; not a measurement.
{"formula": "Bi2(SO4)3", "space_group": "C2/c", "property": "electric field gradients and quadrupole couplings", "method": {"name": "r²SCAN", "program": "dft", "known_error": "In our tests on 74 crystals, 83 quadrupole couplings of various elements lay typically 10% from the measured ones, and within 25% four times in five, though small ones can be far off."}, "notes": ["The gradients are for atoms at rest. Vzz is the tensor's principal value of largest size. A coupling is the size of eQVzz/h, for the isotope's tabulated quadrupole moment Q (Stone, IAEA, INDC(NDS)-0833, 2021, and for Bi arXiv:2503.19488). A site's number counts its element's sites in the structure's order. The gradients are calculated with harder PAW data than usual, which can change the gradients at elements other than Bi by about a tenth.", "Spin–orbit coupling is left out, which can move the gradients at and beside Bi. In our tests it moved some heavy elements' by next to nothing, and Bi's in Bi₂Se₃ by over half.", "The remaining notes are on the crystal's structure and ground state.", "A crystal with this formula and space group has been made, but this one began from another, predicted structure, and needn't have the same arrangement of atoms.", "With spin–orbit coupling a gap in r²SCAN is usually too narrow, so it needn't be nearer the real one than the gap without."], "caution": "Some of these results are doubtful; see the notes after them.", "values": {"sites": {"Bi": {"Vzz_1e21_V_per_m2": 12.5, "asymmetry": 0.13, "Vzz_axis": "at 72° to its shortest bond (to O)", "isotope": "209Bi", "quadrupole_coupling_size_MHz": 127, "highest_NQR_line_MHz": 21.2}, "S1": {"Vzz_1e21_V_per_m2": -0.42, "asymmetry": 0.92, "isotope": "33S", "quadrupole_coupling_size_MHz": 0.702, "highest_NQR_line_MHz": 0.398}, "S2": {"Vzz_1e21_V_per_m2": 1.39, "asymmetry": 0.54, "isotope": "33S", "quadrupole_coupling_size_MHz": 2.33, "highest_NQR_line_MHz": 1.22}, "O1": {"Vzz_1e21_V_per_m2": 13.8, "asymmetry": 0.22, "isotope": "17O", "quadrupole_coupling_size_MHz": 8.55, "highest_NQR_line_MHz": 2.54}, "O2": {"Vzz_1e21_V_per_m2": 14.9, "asymmetry": 0.17, "isotope": "17O", "quadrupole_coupling_size_MHz": 9.2, "highest_NQR_line_MHz": 2.74}, "O3": {"Vzz_1e21_V_per_m2": 14.6, "asymmetry": 0.15, "isotope": "17O", "quadrupole_coupling_size_MHz": 9.02, "highest_NQR_line_MHz": 2.69}, "O4": {"Vzz_1e21_V_per_m2": 14.5, "asymmetry": 0.06, "isotope": "17O", "quadrupole_coupling_size_MHz": 8.97, "highest_NQR_line_MHz": 2.69}, "O5": {"Vzz_1e21_V_per_m2": 13.0, "asymmetry": 0.28, "isotope": "17O", "quadrupole_coupling_size_MHz": 8.05, "highest_NQR_line_MHz": 2.38}, "O6": {"Vzz_1e21_V_per_m2": 12.7, "asymmetry": 0.21, "isotope": "17O", "quadrupole_coupling_size_MHz": 7.87, "highest_NQR_line_MHz": 2.34}}}, "structure": {"cell": {"a": 15.853, "b": 9.142, "c": 8.698, "beta": 125.31}, "sites": [["Bi", "8f", 0.1162, 0.2584, 0.0415], ["S", "4e", 0, 0.4146, 0.25], ["S", "8f", 0.1555, 0.1113, 0.7481], ["O", "8f", 0.0692, 0.2155, 0.6932], ["O", "8f", 0.0711, 0.319, 0.2367], ["O", "8f", 0.0615, 0.4956, 0.9214], ["O", "8f", 0.1108, 0.0291, 0.1541], ["O", "8f", 0.2213, 0.1726, 0.6934], ["O", "8f", 0.2182, 0.0982, 0.9557]], "relaxed_in": "r²SCAN", "starting_structure": "a calculated one from the Materials Project"}, "ground_state": {"method": "r²SCAN", "program": "dft", "energy_above_hull_meV_per_atom": 24, "magnetic_order": "none"}, "notes_on_the_results": {"notes": ["Among the atoms of Bi, Vzz lies along 2 different directions.", "By Löwdin's projections, Bi's p orbital along the axis of Vzz holds 0.42 electrons, and the two across it 0.45 each on average. These counts move charge from anions to cations, so they compare only between sites with like neighbours, and to about 0.03 electron. In our tests an imbalance of under 0.2 electron followed the gradient poorly.", "Where the asymmetry is near 1, Vzz's sign and axis say little.", "The remaining notes are on the crystal's structure and ground state.", "The crystal's relaxation moved far from the starting structure.", "The crystal lies 24 meV per atom above another structure of this formula, one from the Materials Project in space group C2/c too but with its atoms arranged differently.", "Without spin–orbit coupling, a wide gap in r²SCAN of an oxide of Bi is typically within about 10% of the measured edge of absorption."]}, "run_times": {"this_property": ["r²SCAN single point with electric field gradients (34 atoms, 72 k-points, 800 eV cutoff): 30 s on 16 vCPUs (AMD EPYC).", "r²SCAN single point (34 atoms, 72 k-points): 19 s on 16 vCPUs (AMD EPYC).", "Together these used 13 vCPU-minutes."]}}